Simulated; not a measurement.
{"formula": "ZnS", "space_group": "P3m1", "property": "band gap under pressure", "method": {"name": "r²SCAN, from cells of slightly less and more volume with the shape and atoms relaxed, at 0 K", "program": "dft", "known_error": "In our tests of r²SCAN on nine mostly stiff crystals without moments, the gap's dE/d ln V was on average 1.0 eV from the measured one and its dE/dP 7 meV per GPa, though a soft crystal's error per GPa can be many times that."}, "notes": ["The remaining notes are on the crystal's structure and ground state.", "The gap in r²SCAN is typically 20 to 30% too narrow, by our tests."], "values": {"gap_slope_with_pressure_meV_per_GPa": 58.6, "gap_slope_with_log_volume_eV": -4.61, "least_direct_gap_slope_with_log_volume_eV": -4.61, "hydrostatic_bulk_modulus_GPa": 78.6}, "measured": ["Measured on ZnS (zincblende, F-43m): bulk modulus 77 GPa.", "Measured on ZnS (cubic, F-43m): bulk modulus 77.1 GPa.", "Measured on ZnS (cubic ZnS type, F-43m): bulk modulus 76 GPa (mean cation polyhedral modulus, equals crystal's by symmetry).", "Measured on ZnS (phase not stated): pressure slope of the gap 57 meV/GPa.", "Measured on ZnS (zinc-blende, F-43m): pressure slope of the gap 67.2 meV/GPa (298 K, direct gap, linear coefficient of quadratic fit, optical absorption)."], "structure": {"cell": {"a": 3.81, "c": 56.043}, "sites": [["Zn", "1a", 0, 0, 0], ["Zn", "1a", 0, 0, 0.1112], ["Zn", "1a", 0, 0, 0.2778], ["Zn", "1a", 0, 0, 0.389], ["Zn", "1a", 0, 0, 0.5555], ["Zn", "1a", 0, 0, 0.7778], ["Zn", "1b", "1/3", "2/3", 0.0556], ["Zn", "1b", "1/3", "2/3", 0.2222], ["Zn", "1b", "1/3", "2/3", 0.4445], ["Zn", "1b", "1/3", "2/3", 0.611], ["Zn", "1b", "1/3", "2/3", 0.7223], ["Zn", "1b", "1/3", "2/3", 0.8889], ["Zn", "1c", "2/3", "1/3", 0.1667], ["Zn", "1c", "2/3", "1/3", 0.3334], ["Zn", "1c", "2/3", "1/3", 0.5], ["Zn", "1c", "2/3", "1/3", 0.6667], ["Zn", "1c", "2/3", "1/3", 0.8333], ["Zn", "1c", "2/3", "1/3", 0.9445], ["S", "1a", 0, 0, 0.0696], ["S", "1a", 0, 0, 0.2361], ["S", "1a", 0, 0, 0.3473], ["S", "1a", 0, 0, 0.5139], ["S", "1a", 0, 0, 0.7361], ["S", "1a", 0, 0, 0.9584], ["S", "1b", "1/3", "2/3", 0.0139], ["S", "1b", "1/3", "2/3", 0.1806], ["S", "1b", "1/3", "2/3", 0.4029], ["S", "1b", "1/3", "2/3", 0.5694], ["S", "1b", "1/3", "2/3", 0.6806], ["S", "1b", "1/3", "2/3", 0.8472], ["S", "1c", "2/3", "1/3", 0.1251], ["S", "1c", "2/3", "1/3", 0.2917], ["S", "1c", "2/3", "1/3", 0.4584], ["S", "1c", "2/3", "1/3", 0.6249], ["S", "1c", "2/3", "1/3", 0.7917], ["S", "1c", "2/3", "1/3", 0.9029]], "relaxed_in": "r²SCAN", "starting_structure": "a calculated one from the Materials Project"}, "ground_state": {"method": "r²SCAN", "program": "dft", "energy_above_hull_meV_per_atom": 0, "band_gap_eV": 2.72, "magnetic_order": "none"}, "notes_on_the_results": {"notes": ["With 2% less and more volume (steps of 0.02 in ln V), and the shape and atoms relaxed, the pressure changes by +1.64 and −1.50 GPa, which is a bulk modulus of 78.6 GPa. Each 1% of volume changes a by 0.34% and c by 0.32%.", "The r²SCAN gap changes by +93 meV when squeezed and by −92 meV when stretched, so dE/d ln V is −4.61 eV and dE/dP is 58.6 meV per GPa.", "The gap stays direct, so the least direct gap has nearly the same slope."]}, "run_times": {"this_property": ["r²SCAN relaxation in a fixed cell, 5 runs (36 atoms, 100 k-points): from 35 s (2 steps) to 70 s (4 steps) on 16 vCPUs (Intel Xeon), summing to 4.3 min.", "r²SCAN single point with band energies, 3 runs (36 atoms, 36 k-points, bands at 19 k-points): 17 to 22 s each on 16 vCPUs (Intel Xeon), summing to 59 s.", "Together these used 85 vCPU-minutes."]}}